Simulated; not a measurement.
{"formula": "PbGa2I6", "space_group": "R3", "property": "band gap", "method": {"name": "HSE06, without phonons or spin–orbit coupling, but for the values that name the coupling", "program": "dft", "known_error": "In our tests on ten halides of Tl or Pb, HSE06 without spin–orbit coupling missed the measured gap by 0.3 eV on average, either way."}, "notes": ["The change that spin–orbit coupling makes to the gap is from HSE06 made self-consistent with it.", "In our tests on five halides of Tl or Pb, HSE06's gap with the coupling was 0.4 to 1.0 eV narrower than the measured one.", "Coordinates of k are in the reciprocal axes of the conventional cell."], "structure": {"cell": {"a": 7.385, "c": 23.118}, "sites": [["Pb", "3a", 0, 0, 0], ["Ga", "3a", 0, 0, 0.2811], ["Ga", "3a", 0, 0, 0.3844], ["I", "9b", 0.0009, 0.338, 0.0911], ["I", "9b", 0.0017, 0.6656, 0.9082]], "relaxed_in": "r²SCAN+rVV10", "starting_structure": "a calculated one from the Alexandria database"}, "values": {"band_gap_eV": 2.88, "gap_type": "direct", "valence_top_at": "zone-boundary point k = (0, 0, 1.5)", "conduction_bottom_at": "zone-boundary point k = (0, 0, 1.5)", "least_direct_gap_eV": 2.88, "band_gap_with_spin_orbit_eV": 2.35, "gap_type_with_spin_orbit": "indirect", "least_direct_gap_with_spin_orbit_eV": 2.44}, "ground_state": {"method": "r²SCAN+rVV10", "program": "dft", "energy_above_hull_meV_per_atom": 0, "band_gap_eV": 2.43, "band_gap_with_spin_orbit_eV": 1.97, "magnetic_order": "none"}, "run_times": {"this_property": ["HSE06 single point with band energies, 2 runs (9 atoms): 22 s (16 k-points, bands at 2 k-points) and 25 s (25 k-points, bands at 5 k-points) on 16 vCPUs (AMD EPYC).", "HSE06+SOC single point with band energies (9 atoms, 16 k-points, bands at 2 k-points): 6.5 min on 32 vCPUs (Intel Xeon).", "Together these used 3.7 vCPU-hours."]}}